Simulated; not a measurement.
{"formula": "Mg3ZnS4", "space_group": "P-43m", "property": "electronic permittivity and Born charges", "method": {"name": "HSE06 perturbation theory, with the ions held, on the structure from r²SCAN", "program": "dft", "known_error": "In our tests of HSE06 on 19 crystals without moments, the electronic permittivity was typically 2% from the measured one, and at worst 35% too low."}, "notes": ["The indices and the reflectance, at normal incidence, hold well below the gap and above the vibrations, and the polarisability is by Clausius and Mossotti's relation.", "Tensors have x along a and y in the plane of a and b, and a Born tensor is that of the atom at its site's listed position, with a row for each direction of the field.", "The structure's stability wasn't tested in HSE06.", "The remaining notes are on the crystal's structure and ground state.", "The gap in r²SCAN is typically 20 to 30% too narrow, by our tests."], "values": {"electronic_permittivity": 4.06, "refractive_index": 2.02, "principal_refractive_indices": [2.015, 2.015, 2.015], "birefringence": 0.0, "reflectance_below_the_gap": 0.113, "electronic_polarisability_Å3_per_formula_unit": 21.1, "electronic_permittivity_tensor": [[4.06, 0, 0], [0, 4.06, 0], [0, 0, 4.06]], "born_charges_e": [{"site": "Mg", "mean": 1.91, "tensor": [[1.67, 0, 0], [0, 2.03, 0], [0, 0, 2.03]]}, {"site": "Zn", "mean": 1.99}, {"site": "S", "mean": -1.93, "tensor": [[-1.93, -0.11, -0.11], [-0.11, -1.93, -0.11], [-0.11, -0.11, -1.93]]}]}, "structure": {"cell": {"a": 5.594}, "sites": [["Mg", "3c", 0, 0.5, 0.5], ["Zn", "1a", 0, 0, 0], ["S", "4e", 0.2437, 0.2437, 0.2437]], "relaxed_in": "r²SCAN", "starting_structure": "a calculated one from the Alexandria database"}, "ground_state": {"method": "r²SCAN", "program": "dft", "energy_above_hull_meV_per_atom": 35, "magnetic_order": "none"}, "run_times": {"this_property": ["HSE06 single point (8 atoms, 3×3×3 k-mesh): 10 s on 16 vCPUs (AMD EPYC).", "HSE06 DFPT permittivity and Born charges with their ground state (8 atoms, 3×3×3 k-mesh, 4×4×4 k-mesh for the field's response in a reduced basis, 8×8×8 k-mesh for the sum of the electric susceptibility, 3×3×3 k-mesh for the exact exchange in that response): 4.6 min on 16 vCPUs (AMD EPYC).", "Together these used 76 vCPU-minutes."]}}